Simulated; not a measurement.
{"formula": "SrRhAl5", "space_group": "P4/mmm", "property": "Bader charges", "method": {"name": "r²SCAN, with Bader's analysis of the density", "program": "our DFT code", "known_error": "In our tests on over 100 crystals, our DFT code's and VASP's mean charges of an element differed by 0.01 e in the median, and by about 0.3 e at most, in perchlorates, where our DFT code's match a calculation with all the electrons."}, "notes": ["Sites are numbered by element in the order of the structure's list, and are given only where an element's atoms differ by 0.05 e or more.", "A Bader charge is not an oxidation state: in a salt it's usually smaller, and in an alloy it also counts how the atoms share the space.", "Our own script averages the atoms' charges, and gives any maximum of the density on a bond between two like atoms of a non-metal or metalloid to those atoms.", "Electrons between the atoms, as in an electride, count as an atom's unless the density has a maximum there."], "structure": {"cell": {"a": 4.365, "c": 7.083}, "sites": [["Sr", "1a", 0, 0, 0], ["Rh", "1b", 0, 0, 0.5], ["Al", "1c", 0.5, 0.5, 0], ["Al", "4i", 0, 0.5, 0.3123]], "relaxed_in": "r²SCAN", "starting_structure": "a calculated one from the Alexandria database"}, "values": {"mean_charges_e": {"Sr": 1.06, "Rh": -4.17, "Al": 0.62}, "charges_of_unlike_sites_e": {"Al1": -0.54, "Al2": 0.91}, "mean_basin_volumes_Å3": {"Sr": 16.8, "Rh": 37.4, "Al": 16.2}}, "ground_state": {"method": "r²SCAN", "program": "our DFT code", "energy_above_hull_meV_per_atom": 172, "magnetic_order": "none"}, "run_times": {"this_property": ["Our DFT code, r²SCAN single point with Bader charges (7 atoms, 640 k-points): 16 s on 4 vCPUs (Intel Xeon)."]}}